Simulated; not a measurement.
{"formula": "Au4Al", "space_group": "I4/m", "property": "electric field gradients and quadrupole couplings", "method": {"name": "r²SCAN", "program": "dft", "known_error": "These runs use's own PAW data, which differ from the ground state's."}, "notes": ["The gradients are for atoms at rest. Vzz is the tensor's principal value of largest size. A coupling is the size of eQVzz/h, for the isotope's tabulated quadrupole moment Q (Stone, IAEA, INDC(NDS)-0833, 2021).", "Spin–orbit coupling is left out, which can move the gradients at and beside Au. In our tests it moved some heavy elements' by next to nothing, and Bi's in Bi₂Se₃ by over half."], "caution": "Some of these results are doubtful; see the notes after them.", "values": {"sites": {"Au": {"Vzz_1e21_V_per_m2": 2.8, "asymmetry": 0.93, "Vzz_axis": "at right angles to c", "isotope": "197Au", "quadrupole_coupling_size_MHz": 37.1, "highest_NQR_line_MHz": 21.0}, "Al": {"Vzz_1e21_V_per_m2": -0.04, "asymmetry": 0.0, "isotope": "27Al", "quadrupole_coupling_size_MHz": 0.144, "highest_NQR_line_MHz": 0.043}}}, "structure": {"cell": {"a": 7.532, "c": 2.995}, "sites": [["Au", "8h", 0.2229, 0.4217, 0], ["Al", "2a", 0, 0, 0]], "relaxed_in": "r²SCAN", "starting_structure": "a calculated one from the Alexandria database"}, "ground_state": {"method": "r²SCAN", "program": "dft", "energy_above_hull_meV_per_atom": 19, "magnetic_order": "none"}, "notes_on_the_results": {"notes": ["By Löwdin's projections in the DFT code, Au's d orbitals hold 9.72 electrons, and dxy + dx²−y² − (dxz + dyz)/2 − dz² is +0.03, with z along the axis of Vzz. These counts move charge from anions to cations, so they compare only between sites with like neighbours, and to about 0.03 electron. A positive imbalance makes Vzz more positive, but uneven p orbitals, which aren't counted, often outweigh it.", "The gradient at Au is less sure than the known error says. Those of linear gold(I) were 11 to 38% too small, and those of square-planar gold(III) up to 1.9 mm/s off, most of all where the measured one is near zero.", "At Al, a coarser mesh of k-points may change the gradient by up to a quarter, or by 0.04 × 10²¹ V/m² where it is small.", "Where the asymmetry is near 1, Vzz's sign and axis say little.", "The remaining notes are on the crystal's structure and ground state.", "The crystal lies 19 meV per atom above another structure of this formula, a measured one (COD 1523317) in space group P2_13."]}, "run_times": {"this_property": ["r²SCAN single point with electric field gradients (5 atoms, 4,860 k-points): 1.9 min on 4 vCPUs (Intel Xeon).", "r²SCAN single point with electric field gradients on a coarser k-mesh as a check (5 atoms, 2,187 k-points): 18 s on 4 vCPUs (Intel Xeon).", "r²SCAN single point (5 atoms, 1,029 k-points): 17 s on 4 vCPUs (Intel Xeon).", "Together these used 10 vCPU-minutes."]}}